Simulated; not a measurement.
{"material": "amorphous Ga₂Mg₂O₅ on GaN", "family": "amorphous insulators on GaN and silicon carbide", "design": {"channel": "GaN", "host": "Mg", "guest": "Ga", "share": 0.5, "nitrogen": 0}, "what": "one cell of amorphous Ga₂Mg₂O₅", "formula": "Ga28Mg28O70", "method": "Quenched from the melt with the learned potential PET-MAD, which also gave the vibrations, and relaxed with its cell in r²SCAN (our DFT code). The gap with vibrations is from one snapshot, so its difference from the gap at rest is noisy. A gap is at Γ. It passes over one filled level for every 20 anions, and up to as many empty ones that are spread over fewer than ten atoms. The optical permittivity is from r²SCAN in VASP.", "check_against_measurements": {"summary": "Barriers for holes were compared with 18 photoemission values from three groups, mostly of simple oxides on GaN. A change of insulator within one group's values was 0.63 eV off, against 1.03 eV for predicting no change, but among the metal oxides alone it was hardly better than predicting no change. Barriers for electrons failed the same check (1.6 eV off, no better than no change), and oxynitrides, the interface's own dipole and the other properties are unchecked.", "properties": {"barrier for holes": {"bar": "missed, with an error in a change of 0.63 eV, where 0.5 was allowed and predicting no change gives 1.03", "least_change_taken_as_resolved": "0.65 eV"}}, "failed": {"barrier for electrons": "an error in a change of 1.63 eV, against a bar of 0.50 and 1.60 for predicting no change"}}, "caveats": ["The hybrid's gaps of these glasses can miss those of real films by about 2 eV either way. Silica's is 9.9 eV against a measured 8.9 (Afanas'ev and Stesmans, 2000), and MgO's barriers on GaN are 2.3 eV for holes and 0.1 for electrons, against a measured 1.2 and 2.8 (Supardan and colleagues, 2019)."], "caution": "Some of these results are doubtful; see the notes after them.", "quench_ps": 14.7, "partly_crystallised": false, "density_g_cm3": 4.172, "optical_permittivity_zz": 3.13, "gap_ev": {"r2scan": 2.998, "hse06": 4.085, "dielectric_dependent_pbe0": 5.501, "dielectric_dependent_pbe0_with_vibrations": 5.246}, "cations": {"Ga": {"anions_around": 4.357, "median_bond_angstrom": 1.88}, "Mg": {"anions_around": 5.143, "median_bond_angstrom": 2.07}}, "largest_force_left_ev_angstrom": 0.026, "structure_from_learned_potential": {"lattice_angstrom": [[11.462, 0.0, 0.0], [0.0, 11.462, 0.0], [0.0, 0.0, 11.462]], "sites_fractional": [["Ga", 0.8059, 0.144, 0.2068], ["O", 0.8947, 0.3041, 0.2182], ["O", 0.8203, 0.3521, 0.8118], ["O", 0.5004, 0.9655, 0.9137], ["O", 0.2703, 0.558, 0.6548], ["Ga", 0.7566, 0.396, 0.2255], ["Mg", 0.403, 0.5625, 0.7889], ["Mg", 0.9975, 0.6611, 0.6936], ["O", 0.9196, 0.7734, 0.2752], ["Ga", 0.2344, 0.8658, 0.4047], ["Mg", 0.1688, 0.4457, 0.7763], ["O", 0.9342, 0.0705, 0.2775], ["O", 0.4747, 0.3836, 0.2638], ["Ga", 0.9332, 0.6216, 0.2092], ["O", 0.0269, 0.64, 0.0796], ["Ga", 0.4357, 0.112, 0.9449], ["Ga", 0.2243, 0.7232, 0.8509], ["O", 0.7362, 0.9403, 0.9374], ["Ga", 0.8724, 0.0149, 0.9791], ["Ga", 0.5458, 0.7342, 0.6565], ["Ga", 0.426, 0.0433, 0.5038], ["Ga", 0.5352, 0.7703, 0.1434], ["O", 0.6332, 0.7378, 0.0168], ["Mg", 0.045, 0.2039, 0.2826], ["Mg", 0.6625, 0.1889, 0.4333], ["O", 0.6106, 0.8002, 0.7837], ["O", 0.4315, 0.1959, 0.8084], ["Ga", 0.051, 0.1627, 0.8003], ["Mg", 0.2741, 0.2277, 0.7492], ["O", 0.8996, 0.7762, 0.7787], ["Ga", 0.333, 0.4274, 0.5862], ["O", 0.5979, 0.3569, 0.8114], ["Mg", 0.4902, 0.7905, 0.9117], ["O", 0.9391, 0.197, 0.687], ["O", 0.7547, 0.4808, 0.6212], ["O", 0.2126, 0.5699, 0.9148], ["O", 0.5201, 0.9399, 0.427], ["Mg", 0.1753, 0.4742, 0.292], ["Ga", 0.8457, 0.3404, 0.6476], ["O", 0.7363, 0.472, 0.3763], ["Mg", 0.6338, 0.5544, 0.0323], ["O", 0.0546, 0.1438, 0.4709], ["O", 0.5756, 0.1573, 0.0252], ["Mg", 0.7906, 0.8398, 0.1768], ["Ga", 0.8019, 0.1153, 0.6951], ["O", 0.9288, 0.8999, 0.0778], ["O", 0.7532, 0.5736, 0.8802], ["O", 0.3216, 0.4502, 0.4174], ["O", 0.0137, 0.5213, 0.781], ["O", 0.9752, 0.0343, 0.8594], ["O", 0.3425, 0.3984, 0.7719], ["O", 0.3963, 0.3184, 0.0299], ["Ga", 0.6162, 0.9977, 0.0413], ["Mg", 0.226, 0.2497, 0.0361], ["O", 0.9913, 0.945, 0.5998], ["O", 0.728, 0.231, 0.59], ["O", 0.1439, 0.2792, 0.8624], ["O", 0.7305, 0.0044, 0.1682], ["Mg", 0.7504, 0.7616, 0.88], ["O", 0.649, 0.7868, 0.2725], ["Mg", 0.0371, 0.8942, 0.7712], ["O", 0.1713, 0.0878, 0.7153], ["Mg", 0.6161, 0.9624, 0.2906], ["Ga", 0.1226, 0.0377, 0.5717], ["Mg", 0.3542, 0.4937, 0.0651], ["O", 0.3743, 0.728, 0.8043], ["Mg", 0.8812, 0.5212, 0.4693], ["Mg", 0.6277, 0.9747, 0.7927], ["O", 0.2948, 0.588, 0.2194], ["Ga", 0.2665, 0.7085, 0.6043], ["O", 0.1456, 0.7523, 0.7075], ["O", 0.9599, 0.3906, 0.5447], ["O", 0.9254, 0.6864, 0.5349], ["O", 0.127, 0.3287, 0.3538], ["O", 0.4116, 0.7673, 0.5699], ["O", 0.5312, 0.6022, 0.4123], ["O", 0.4777, 0.521, 0.9401], ["Mg", 0.923, 0.024, 0.445], ["O", 0.5357, 0.052, 0.6253], ["Ga", 0.4539, 0.3593, 0.8848], ["Ga", 0.4266, 0.3201, 0.4015], ["Ga", 0.0876, 0.3026, 0.5036], ["Mg", 0.2723, 0.9265, 0.0276], ["O", 0.6912, 0.1371, 0.807], ["O", 0.1551, 0.8513, 0.9143], ["O", 0.7386, 0.0297, 0.4249], ["Ga", 0.8905, 0.4811, 0.8709], ["Mg", 0.0206, 0.9274, 0.2255], ["O", 0.966, 0.4239, 0.0026], ["Ga", 0.4315, 0.5392, 0.3026], ["O", 0.4857, 0.3636, 0.553], ["O", 0.6766, 0.3845, 0.0782], ["Ga", 0.1033, 0.5121, 0.022], ["O", 0.7579, 0.9663, 0.6606], ["O", 0.3558, 0.8102, 0.3178], ["O", 0.0761, 0.898, 0.3845], ["Ga", 0.0224, 0.7338, 0.4126], ["Mg", 0.5725, 0.2179, 0.7], ["O", 0.4727, 0.1694, 0.4123], ["Ga", 0.6705, 0.4929, 0.7622], ["O", 0.2946, 0.0905, 0.0096], ["O", 0.1672, 0.8514, 0.1554], ["Mg", 0.7072, 0.2607, 0.9297], ["O", 0.8408, 0.1702, 0.0331], ["O", 0.1935, 0.4193, 0.111], ["Mg", 0.6665, 0.6158, 0.2955], ["O", 0.2711, 0.9923, 0.5027], ["Mg", 0.5014, 0.7714, 0.4187], ["Mg", 0.6099, 0.4918, 0.5203], ["Mg", 0.0534, 0.7977, 0.0341], ["O", 0.1834, 0.7216, 0.4653], ["Ga", 0.2866, 0.7461, 0.1875], ["O", 0.5161, 0.9339, 0.152], ["O", 0.0195, 0.5739, 0.3384], ["Ga", 0.9629, 0.2788, 0.0704], ["Ga", 0.6472, 0.9526, 0.5376], ["O", 0.66, 0.7872, 0.5471], ["O", 0.6839, 0.236, 0.2689], ["O", 0.0852, 0.1921, 0.1142], ["Mg", 0.8348, 0.8165, 0.6219], ["O", 0.2086, 0.3205, 0.6109], ["O", 0.7886, 0.567, 0.1752], ["O", 0.5479, 0.573, 0.6832], ["O", 0.377, 0.7752, 0.0562], ["O", 0.527, 0.6041, 0.1781], ["Mg", 0.5442, 0.2867, 0.1381]]}, "structure_after_r2scan": {"lattice_angstrom": [[11.138, -0.03, -0.058], [-0.03, 11.579, 0.044], [-0.058, 0.044, 11.583]], "sites_fractional": [["Ga", 0.8051, 0.1422, 0.2033], ["O", 0.8975, 0.3056, 0.217], ["O", 0.8311, 0.3428, 0.8159], ["O", 0.4924, 0.9635, 0.9142], ["O", 0.266, 0.5579, 0.6542], ["Ga", 0.7573, 0.395, 0.2269], ["Mg", 0.3977, 0.5632, 0.7975], ["Mg", 0.9925, 0.6612, 0.6911], ["O", 0.9143, 0.7691, 0.2679], ["Ga", 0.2308, 0.8653, 0.4052], ["Mg", 0.1656, 0.4467, 0.7747], ["O", 0.937, 0.0712, 0.2732], ["O", 0.4612, 0.3868, 0.2586], ["Ga", 0.9349, 0.6203, 0.2065], ["O", 0.0367, 0.6415, 0.0833], ["Ga", 0.4351, 0.1136, 0.9415], ["Ga", 0.223, 0.7257, 0.8467], ["O", 0.7337, 0.942, 0.9377], ["Ga", 0.8734, 0.0168, 0.9785], ["Ga", 0.5402, 0.7366, 0.6627], ["Ga", 0.4213, 0.0487, 0.499], ["Ga", 0.5319, 0.766, 0.1467], ["O", 0.6468, 0.7413, 0.0288], ["Mg", 0.0498, 0.2038, 0.2801], ["Mg", 0.6624, 0.1899, 0.4336], ["O", 0.6113, 0.8003, 0.7884], ["O", 0.4335, 0.1985, 0.8085], ["Ga", 0.0526, 0.1621, 0.8013], ["Mg", 0.2755, 0.2304, 0.7461], ["O", 0.8995, 0.7767, 0.7776], ["Ga", 0.3364, 0.4304, 0.5902], ["O", 0.602, 0.3582, 0.8113], ["Mg", 0.4921, 0.7899, 0.9159], ["O", 0.9436, 0.1956, 0.6837], ["O", 0.7559, 0.4793, 0.6262], ["O", 0.2057, 0.573, 0.9023], ["O", 0.5164, 0.9441, 0.4256], ["Mg", 0.1722, 0.4756, 0.2966], ["Ga", 0.8499, 0.3402, 0.651], ["O", 0.7349, 0.4688, 0.3754], ["Mg", 0.644, 0.5527, 0.036], ["O", 0.0546, 0.1427, 0.4696], ["O", 0.5782, 0.1535, 0.0254], ["Mg", 0.7811, 0.8311, 0.1614], ["Ga", 0.802, 0.1159, 0.6929], ["O", 0.9274, 0.8973, 0.073], ["O", 0.7552, 0.5717, 0.8816], ["O", 0.32, 0.4579, 0.4224], ["O", 0.0065, 0.5167, 0.7668], ["O", 0.9756, 0.034, 0.8583], ["O", 0.3437, 0.4005, 0.772], ["O", 0.4034, 0.3134, 0.0292], ["Ga", 0.6132, 0.9955, 0.0423], ["Mg", 0.2298, 0.2513, 0.0335], ["O", 0.9901, 0.9443, 0.5993], ["O", 0.7276, 0.2327, 0.5901], ["O", 0.1454, 0.2797, 0.8608], ["O", 0.7304, 0.0005, 0.1685], ["Mg", 0.7552, 0.763, 0.8811], ["O", 0.6436, 0.7846, 0.276], ["Mg", 0.0381, 0.8954, 0.7702], ["O", 0.1749, 0.0884, 0.7161], ["Mg", 0.6146, 0.9599, 0.29], ["Ga", 0.1216, 0.0402, 0.5749], ["Mg", 0.3802, 0.4812, 0.0881], ["O", 0.3784, 0.7277, 0.8054], ["Mg", 0.8836, 0.5187, 0.4686], ["Mg", 0.6263, 0.9752, 0.7947], ["O", 0.2876, 0.5928, 0.2291], ["Ga", 0.2607, 0.7058, 0.6009], ["O", 0.1433, 0.7544, 0.7048], ["O", 0.9607, 0.3868, 0.5406], ["O", 0.9187, 0.6869, 0.5326], ["O", 0.1367, 0.3248, 0.3535], ["O", 0.4074, 0.7688, 0.5701], ["O", 0.5336, 0.6045, 0.4155], ["O", 0.4815, 0.5192, 0.9446], ["Mg", 0.9255, 0.0211, 0.4383], ["O", 0.5313, 0.0583, 0.621], ["Ga", 0.4565, 0.3611, 0.8864], ["Ga", 0.4163, 0.3237, 0.3991], ["Ga", 0.0897, 0.2989, 0.5007], ["Mg", 0.2826, 0.9274, 0.0291], ["O", 0.6907, 0.1368, 0.8054], ["O", 0.1591, 0.8521, 0.9133], ["O", 0.7396, 0.0314, 0.4268], ["Ga", 0.8934, 0.4768, 0.87], ["Mg", 0.0155, 0.9255, 0.2222], ["O", 0.9727, 0.4284, 0.003], ["Ga", 0.4263, 0.5436, 0.3113], ["O", 0.487, 0.3636, 0.55], ["O", 0.6764, 0.3819, 0.0812], ["Ga", 0.1156, 0.5161, 0.0242], ["O", 0.7551, 0.968, 0.6637], ["O", 0.3547, 0.8108, 0.3193], ["O", 0.0673, 0.8958, 0.3815], ["Ga", 0.0144, 0.7337, 0.4096], ["Mg", 0.5729, 0.2212, 0.6981], ["O", 0.4638, 0.1748, 0.4081], ["Ga", 0.6677, 0.4969, 0.7629], ["O", 0.2929, 0.0915, 0.0093], ["O", 0.1684, 0.8562, 0.1543], ["Mg", 0.7102, 0.2568, 0.927], ["O", 0.8429, 0.1699, 0.0338], ["O", 0.2061, 0.4216, 0.1109], ["Mg", 0.6667, 0.6144, 0.2963], ["O", 0.2661, 0.9913, 0.5005], ["Mg", 0.5051, 0.7739, 0.4234], ["Mg", 0.611, 0.4914, 0.522], ["Mg", 0.0568, 0.7987, 0.0331], ["O", 0.1782, 0.7214, 0.4627], ["Ga", 0.2832, 0.7466, 0.1903], ["O", 0.5102, 0.9303, 0.1503], ["O", 0.0151, 0.5713, 0.3394], ["Ga", 0.9646, 0.2839, 0.0701], ["Ga", 0.6442, 0.9573, 0.5392], ["O", 0.6546, 0.793, 0.5514], ["O", 0.6814, 0.2318, 0.2679], ["O", 0.0893, 0.1976, 0.1145], ["Mg", 0.834, 0.8218, 0.6215], ["O", 0.2143, 0.3171, 0.6067], ["O", 0.786, 0.5646, 0.1734], ["O", 0.5435, 0.5756, 0.6854], ["O", 0.3774, 0.7678, 0.0585], ["O", 0.5236, 0.5989, 0.1792], ["Mg", 0.5459, 0.2791, 0.1416]]}, "notes_on_the_results": {"known_limit": "Against 12 measured cases on GaN and SiC, ten of this method's conduction edges were within about 0.8 eV, as often high as low. MgO's was about 3 eV too low, and that of an oxide of Al and Ti 1.5 eV too high. So a change in the barrier for electrons between insulators was no better than predicting none. "}, "run_times": ["r²SCAN and HSE06 on the channel's crystal in our DFT code (4 atoms): 11 s on 16 vCPUs (Intel Xeon).", "melt, quench and vibrations of the glass with PET-MAD, 6 runs (126 atoms): 2,463 to 2,593 s each on 4 vCPUs (AMD EPYC).", "r²SCAN relaxation of the glass in our DFT code, 6 runs (126 atoms): 100 to 519 s each on 16 vCPUs (AMD EPYC).", "levels of the glass in our DFT code, once with HSE06 and twice with dielectric-dependent PBE0, 6 runs (126 atoms): 366 to 614 s each on 16 vCPUs (AMD EPYC, Intel Xeon).", "melt and quench of the insulator on the channel with PET-MAD, 10 runs (312 atoms): 720 to 2,148 s each on 16 vCPUs (AMD EPYC, Intel Xeon).", "r²SCAN relaxation of the stack in our DFT code, 10 runs (402 atoms): 338 to 691 s each on 16 vCPUs (AMD EPYC, Intel Xeon)."]}